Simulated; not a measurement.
{"series": "Monolayers with S on the site of a cation", "what_changes": "the host", "about": "These values are gathered from the members' own records, and the series may have further members that aren't given here. A pair of members is compared in the methods that have both. The methods disagree on it if two put it in opposite orders, each by more than any stated margin, and it's otherwise too close to tell if one is within that margin. Signs are counted likewise. A percentage is null where the mean size is within the margin. Agreement between methods doesn't show that they're right.", "quantities": [{"quantity": "the neutral defect's formation energy, with every element from its own phase, in eV", "methods_and_checks": ["Plane-wave DFT, of single defects or pairs in free-standing monolayers, in cells of 72 to 252 sites at Γ, with no spin–orbit coupling. Each charge's lowest shape and spin was searched for, and charged cells are corrected to a lone defect. HSE06, r²SCAN+rVV10 and rev-vdW-DF2 are relaxed on their own lattices. The screened hybrid, whose exact exchange follows the sheet's screening, is a single point on HSE06's structure. X_Y is X on a site of Y, v a vacancy, ad an adatom and i an interstitial. The levels missed their lab check, by about 15% of the gap against 12 that were measured on substrates, and ordered those no better than chance. HSE06's type of doping was right in 24 of 26 cases. No formation energy was checked against a measurement."], "members": [{"member": "S_Mo in MoS₂", "HSE06": 7.17, "r²SCAN+rVV10": 6.52, "rev-vdW-DF2": 6.11}, {"member": "S_W in WS₂", "HSE06": 6.94, "r²SCAN+rVV10": 6.32, "rev-vdW-DF2": 5.91}, {"member": "S_Hf in HfS₂", "HSE06": 7.19, "r²SCAN+rVV10": 7.08, "rev-vdW-DF2": 6.29}, {"member": "S_Zr in ZrS₂", "HSE06": 7.02, "r²SCAN+rVV10": 6.95, "rev-vdW-DF2": 6.19}, {"member": "S_Pt in PtS₂", "note": "Its reservoir is a metal that HSE06 suits poorly.", "HSE06": 3.46, "r²SCAN+rVV10": 2.74, "rev-vdW-DF2": 2.3}, {"member": "S_Sn in SnS₂", "note": "At the charge 0, r²SCAN+rVV10 has another shape or spin than HSE06, and rev-vdW-DF2 starts from that.", "HSE06": 3.41, "r²SCAN+rVV10": 3.4, "rev-vdW-DF2": 2.75}, {"member": "S_Ga in GaS", "HSE06": 3.39, "r²SCAN+rVV10": 3.33, "rev-vdW-DF2": 3.06}, {"member": "S_Sn in SnS", "note": "At the charge 0 the same atoms were 0.4 eV lower as another defect, in HSE06, which isn't counted.", "HSE06": 1.68, "r²SCAN+rVV10": 1.85, "rev-vdW-DF2": 1.96}, {"member": "S_Ge in GeS", "note": "At the charge 0 the same atoms were 0.7 eV lower as another defect, in HSE06, which isn't counted.", "HSE06": 1.51, "r²SCAN+rVV10": 1.57, "rev-vdW-DF2": 1.55}, {"member": "S_Mo in MoSSe", "HSE06": 6.48, "r²SCAN+rVV10": 5.86, "rev-vdW-DF2": 5.43}, {"member": "S_W in WSSe", "HSE06": 6.19, "r²SCAN+rVV10": 5.56, "rev-vdW-DF2": 5.16}, {"member": "S_Pd in PdS₂", "note": "Its reservoir is a metal that HSE06 suits poorly.", "HSE06": 2.63, "r²SCAN+rVV10": 1.98, "rev-vdW-DF2": 1.71}, {"member": "S_Ti in TiS₃", "HSE06": 6.75, "r²SCAN+rVV10": 6.49, "rev-vdW-DF2": 5.87}], "agreement": {"margin": 0.1, "all methods": {"on_each_member's_sign": {"agree": 13, "disagree": 0}, "on_each_pair's_order": {"agree": 68, "disagree": 3, "too_close_to_tell": 7}}, "r²SCAN+rVV10 against HSE06": {"on_each_member's_sign": {"agree": 13, "disagree": 0}, "on_each_pair's_order": {"agree": 70, "disagree": 2, "too_close_to_tell": 6}, "mean_difference": -0.321, "mean_absolute_difference_as_percent_of_the_mean_size": 7.3, "mean_absolute_difference_in_changes_between_members_as_percent_of_their_mean_size": 14.9}, "rev-vdW-DF2 against HSE06": {"on_each_member's_sign": {"agree": 13, "disagree": 0}, "on_each_pair's_order": {"agree": 69, "disagree": 1, "too_close_to_tell": 8}, "mean_difference": -0.733, "mean_absolute_difference_as_percent_of_the_mean_size": 15.9, "mean_absolute_difference_in_changes_between_members_as_percent_of_their_mean_size": 18.7}}}, {"quantity": "the (+1/0) level, in eV above the middle of each method's own gap", "methods_and_checks": ["Plane-wave DFT, of single defects or pairs in free-standing monolayers, in cells of 72 to 252 sites at Γ, with no spin–orbit coupling. Each charge's lowest shape and spin was searched for, and charged cells are corrected to a lone defect. HSE06, r²SCAN+rVV10 and rev-vdW-DF2 are relaxed on their own lattices. The screened hybrid, whose exact exchange follows the sheet's screening, is a single point on HSE06's structure. X_Y is X on a site of Y, v a vacancy, ad an adatom and i an interstitial. The levels missed their lab check, by about 15% of the gap against 12 that were measured on substrates, and ordered those no better than chance. HSE06's type of doping was right in 24 of 26 cases. No formation energy was checked against a measurement."], "members": [{"member": "S_Mo in MoS₂", "note": "HSE06's gap is 2.22 eV.", "HSE06": -0.83, "screened hybrid": -0.82, "r²SCAN+rVV10": -0.85, "rev-vdW-DF2": -0.9}, {"member": "S_W in WS₂", "note": "HSE06's gap is 2.36 eV.", "HSE06": -0.95, "screened hybrid": -0.94, "r²SCAN+rVV10": -0.94, "rev-vdW-DF2": -0.99}, {"member": "S_Hf in HfS₂", "note": "No such level was found in or near the gap, though a (+2/0) level was."}, {"member": "S_Zr in ZrS₂", "note": "HSE06's gap is 2.05 eV. In HSE06 and the screened hybrid the perfect sheet's own level for trapped holes is deeper than this one or within 0.2 eV of it, so in this step the defect holds them little better, if at all. At the charge +1, r²SCAN+rVV10 has another shape or spin than HSE06, and rev-vdW-DF2 starts from that. At the charge +1 the carrier is lower when spread over the cell in HSE06 and r²SCAN+rVV10, where a higher state that holds it is counted. In HSE06 the charge +1 is never the lowest (negative U).", "HSE06": -1.25, "screened hybrid": -1.28, "r²SCAN+rVV10": -1.33}, {"member": "S_Pt in PtS₂", "note": "HSE06's gap is 2.69 eV.", "HSE06": -0.5, "screened hybrid": -0.49, "r²SCAN+rVV10": -0.53, "rev-vdW-DF2": -0.58}, {"member": "S_Sn in SnS₂", "note": "HSE06's gap is 2.52 eV. At the charge 0, r²SCAN+rVV10 has another shape or spin than HSE06, and rev-vdW-DF2 starts from that. In HSE06 the charge +1 is never the lowest (negative U).", "HSE06": -0.77, "screened hybrid": -0.86, "r²SCAN+rVV10": -1.09, "rev-vdW-DF2": -0.98}, {"member": "S_Ga in GaS", "note": "HSE06's gap is 3.24 eV.", "HSE06": -0.95, "screened hybrid": -1.07, "r²SCAN+rVV10": -1.13, "rev-vdW-DF2": -0.97}, {"member": "S_Sn in SnS", "note": "HSE06's gap is 2.23 eV. At the charge 0 the same atoms were 0.4 eV lower as another defect, in HSE06, which isn't counted. In HSE06 the charge +1 is never the lowest (negative U).", "HSE06": -0.96, "screened hybrid": -0.93, "r²SCAN+rVV10": -0.97, "rev-vdW-DF2": -0.65}, {"member": "S_Ge in GeS", "note": "HSE06's gap is 2.46 eV. At the charge +1, r²SCAN+rVV10 has another shape or spin than HSE06, and rev-vdW-DF2 starts from that. At the charge 0 the same atoms were 0.7 eV lower as another defect, in HSE06, which isn't counted.", "HSE06": -1.1, "screened hybrid": -1.19, "r²SCAN+rVV10": -1.11, "rev-vdW-DF2": -1.05}, {"member": "S_Mo in MoSSe", "note": "HSE06's gap is 2.10 eV.", "HSE06": -0.77, "screened hybrid": -0.75, "r²SCAN+rVV10": -0.79, "rev-vdW-DF2": -0.82}, {"member": "S_W in WSSe", "note": "HSE06's gap is 2.24 eV.", "HSE06": -0.9, "screened hybrid": -0.88, "r²SCAN+rVV10": -0.89, "rev-vdW-DF2": -0.94}, {"member": "S_Pd in PdS₂", "note": "HSE06's gap is 2.19 eV.", "HSE06": -1.17, "screened hybrid": -1.09, "r²SCAN+rVV10": -1.04, "rev-vdW-DF2": -1.01}, {"member": "S_Ti in TiS₃", "note": "HSE06's gap is 1.09 eV. At the charge +1 the carrier is lower when spread over the cell in r²SCAN+rVV10, where a higher state that holds it is counted.", "HSE06": -0.6, "screened hybrid": -0.6, "r²SCAN+rVV10": -0.57}], "agreement": {"margin": 0.1, "all methods": {"on_each_member's_sign": {"agree": 12, "disagree": 0}, "on_each_pair's_order": {"agree": 34, "disagree": 5, "too_close_to_tell": 27}}, "screened hybrid against HSE06": {"on_each_member's_sign": {"agree": 12, "disagree": 0}, "on_each_pair's_order": {"agree": 48, "disagree": 0, "too_close_to_tell": 18}, "mean_difference": -0.0125, "mean_absolute_difference_as_percent_of_the_mean_size": 4.7, "mean_absolute_difference_in_changes_between_members_as_percent_of_their_mean_size": 25.4}, "r²SCAN+rVV10 against HSE06": {"on_each_member's_sign": {"agree": 12, "disagree": 0}, "on_each_pair's_order": {"agree": 41, "disagree": 3, "too_close_to_tell": 22}, "mean_difference": -0.0408, "mean_absolute_difference_as_percent_of_the_mean_size": 7.9, "mean_absolute_difference_in_changes_between_members_as_percent_of_their_mean_size": 45.2}, "rev-vdW-DF2 against HSE06": {"on_each_member's_sign": {"agree": 10, "disagree": 0}, "on_each_pair's_order": {"agree": 18, "disagree": 3, "too_close_to_tell": 24}, "mean_difference": 0.001, "mean_absolute_difference_as_percent_of_the_mean_size": 11.6, "mean_absolute_difference_in_changes_between_members_as_percent_of_their_mean_size": 72.7}}}, {"quantity": "the (0/-1) level, in eV above the middle of each method's own gap", "methods_and_checks": ["Plane-wave DFT, of single defects or pairs in free-standing monolayers, in cells of 72 to 252 sites at Γ, with no spin–orbit coupling. Each charge's lowest shape and spin was searched for, and charged cells are corrected to a lone defect. HSE06, r²SCAN+rVV10 and rev-vdW-DF2 are relaxed on their own lattices. The screened hybrid, whose exact exchange follows the sheet's screening, is a single point on HSE06's structure. X_Y is X on a site of Y, v a vacancy, ad an adatom and i an interstitial. The levels missed their lab check, by about 15% of the gap against 12 that were measured on substrates, and ordered those no better than chance. HSE06's type of doping was right in 24 of 26 cases. No formation energy was checked against a measurement."], "members": [{"member": "S_Mo in MoS₂", "note": "HSE06's gap is 2.22 eV.", "HSE06": 0.44, "screened hybrid": 0.46, "r²SCAN+rVV10": 0.49, "rev-vdW-DF2": 0.5}, {"member": "S_W in WS₂", "note": "HSE06's gap is 2.36 eV.", "HSE06": 0.44, "screened hybrid": 0.45, "r²SCAN+rVV10": 0.48, "rev-vdW-DF2": 0.47}, {"member": "S_Hf in HfS₂", "note": "HSE06's gap is 2.18 eV. In HSE06 the charge -1 is never the lowest (negative U).", "HSE06": 0.86, "screened hybrid": 0.74, "r²SCAN+rVV10": 0.71, "rev-vdW-DF2": 0.71}, {"member": "S_Zr in ZrS₂", "note": "HSE06's gap is 2.05 eV. In HSE06 the charge -1 is never the lowest (negative U).", "HSE06": 0.97, "screened hybrid": 0.85, "r²SCAN+rVV10": 0.8, "rev-vdW-DF2": 0.78}, {"member": "S_Pt in PtS₂", "note": "HSE06's gap is 2.69 eV.", "HSE06": 1.31, "screened hybrid": 1.31, "r²SCAN+rVV10": 1.32}, {"member": "S_Sn in SnS₂", "note": "HSE06's gap is 2.52 eV. At the charge 0, r²SCAN+rVV10 has another shape or spin than HSE06, and rev-vdW-DF2 starts from that.", "HSE06": 1.17, "screened hybrid": 1.09, "r²SCAN+rVV10": 1.06, "rev-vdW-DF2": 1.15}, {"member": "S_Ga in GaS", "note": "HSE06's gap is 3.24 eV.", "HSE06": -0.43, "screened hybrid": -0.41, "r²SCAN+rVV10": -0.45, "rev-vdW-DF2": -0.4}, {"member": "S_Sn in SnS", "note": "HSE06's gap is 2.23 eV. At the charge 0 the same atoms were 0.4 eV lower as another defect, in HSE06, which isn't counted. In HSE06 the charge -1 is never the lowest (negative U).", "HSE06": 0.05, "screened hybrid": -0.08, "r²SCAN+rVV10": -0.19, "rev-vdW-DF2": -0.2}, {"member": "S_Ge in GeS", "note": "HSE06's gap is 2.46 eV. At the charge 0 the same atoms were 0.7 eV lower as another defect, in HSE06, which isn't counted. In HSE06 the charge -1 is never the lowest (negative U).", "HSE06": 0.58, "screened hybrid": 0.51, "r²SCAN+rVV10": 0.33, "rev-vdW-DF2": 0.17}, {"member": "S_Mo in MoSSe", "note": "HSE06's gap is 2.10 eV.", "HSE06": 0.34, "screened hybrid": 0.37, "r²SCAN+rVV10": 0.41, "rev-vdW-DF2": 0.43}, {"member": "S_W in WSSe", "note": "HSE06's gap is 2.24 eV.", "HSE06": 0.36, "screened hybrid": 0.38, "r²SCAN+rVV10": 0.41, "rev-vdW-DF2": 0.41}, {"member": "S_Pd in PdS₂", "note": "HSE06's gap is 2.19 eV. At the charge -1, r²SCAN+rVV10 has another shape or spin than HSE06, and rev-vdW-DF2 starts from that.", "HSE06": 1.41, "screened hybrid": 1.38, "r²SCAN+rVV10": 1.21, "rev-vdW-DF2": 1.26}, {"member": "S_Ti in TiS₃", "note": "HSE06's gap is 1.09 eV. At the charge -1, r²SCAN+rVV10 has another shape or spin than HSE06, and rev-vdW-DF2 starts from that. At the charge -1 the carrier is lower when spread over the cell in HSE06 and r²SCAN+rVV10, where a higher state that holds it is counted.", "HSE06": 0.78, "screened hybrid": 0.78, "r²SCAN+rVV10": 1.01, "rev-vdW-DF2": 1.06}], "agreement": {"margin": 0.1, "all methods": {"on_each_member's_sign": {"agree": 12, "disagree": 0, "too_close_to_tell": 1}, "on_each_pair's_order": {"agree": 63, "disagree": 5, "too_close_to_tell": 10}}, "screened hybrid against HSE06": {"on_each_member's_sign": {"agree": 12, "disagree": 0, "too_close_to_tell": 1}, "on_each_pair's_order": {"agree": 67, "disagree": 0, "too_close_to_tell": 11}, "mean_difference": -0.0346, "mean_absolute_difference_as_percent_of_the_mean_size": 7.1, "mean_absolute_difference_in_changes_between_members_as_percent_of_their_mean_size": 11.4}, "r²SCAN+rVV10 against HSE06": {"on_each_member's_sign": {"agree": 12, "disagree": 0, "too_close_to_tell": 1}, "on_each_pair's_order": {"agree": 63, "disagree": 3, "too_close_to_tell": 12}, "mean_difference": -0.0531, "mean_absolute_difference_as_percent_of_the_mean_size": 17.4, "mean_absolute_difference_in_changes_between_members_as_percent_of_their_mean_size": 27.8}, "rev-vdW-DF2 against HSE06": {"on_each_member's_sign": {"agree": 11, "disagree": 0, "too_close_to_tell": 1}, "on_each_pair's_order": {"agree": 52, "disagree": 5, "too_close_to_tell": 9}, "mean_difference": -0.0525, "mean_absolute_difference_as_percent_of_the_mean_size": 21.8, "mean_absolute_difference_in_changes_between_members_as_percent_of_their_mean_size": 36.4}}}]}